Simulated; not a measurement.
{"formula": "Sr3Cr2O6", "space_group": "I4/mmm", "property": "magnetic ordering temperature, exchange couplings and magnons", "method": {"name": "r²SCAN linear response, with a classical Monte Carlo", "program": "The DFT code and UppASD 6.0.2"}, "notes": ["These values belong to the calculated collinear order, which may well not be the real one, and another order would have others.", "The spins are turned slightly, with all the electrons free to relax, and the energy is mapped on E = −Σ J e·e over pairs of unit vectors, so a positive J favours parallel spins.", "The response leaves out the U with which the crystal was relaxed.", "The Curie–Weiss temperature is much rougher than an ordering temperature, and can have the wrong sign where couplings compete.", "A coupling's neighbours are the number of such pairs that an atom of its first site has, on average.", "The remaining notes are on the crystal's structure and ground state.", "r²SCAN+U can choose the wrong magnetic order, or give one to a crystal that really has none."], "caution": "Some of these results are doubtful; see the notes after them.", "values": {"neel_temperature_K": 40, "mean_field_temperature_K": 63, "curie_weiss_temperature_K": 52, "model_keeps_the_order": true, "magnon_bandwidth_meV": 29, "fastest_magnon_speed_km_per_s": 1.2, "mean_spins_with_what_they_induce_μB": {"Cr": 3.0}, "chief_couplings": [{"pair": "Cr–Cr", "distance_Å": 3.89, "neighbours": 4, "spins": "parallel", "J_meV": 4.4}, {"pair": "Cr–Cr", "distance_Å": 4.03, "neighbours": 1, "spins": "parallel", "J_meV": -0.26}, {"pair": "Cr–Cr", "distance_Å": 5.51, "neighbours": 4, "spins": "parallel", "J_meV": -0.97}, {"pair": "Cr–Cr", "distance_Å": 5.6, "neighbours": 4, "spins": "parallel", "J_meV": 0.48}, {"pair": "Cr–Cr", "distance_Å": 6.51, "neighbours": 4, "spins": "opposed", "J_meV": -0.36}, {"pair": "Cr–Cr", "distance_Å": 6.82, "neighbours": 4, "spins": "parallel", "J_meV": 0.23}, {"pair": "Cr–Cr", "distance_Å": 7.79, "neighbours": 4, "spins": "parallel", "J_meV": -0.62}]}, "structure": {"cell": {"a": 3.894, "c": 19.852}, "sites": [["Sr", "2a", 0, 0, 0], ["Sr", "4e", 0, 0, 0.1806], ["Cr", "4e", 0, 0, 0.3985], ["O", "4e", 0, 0, 0.3044], ["O", "8g", 0, 0.5, 0.0855]], "relaxed_in": "r²SCAN+U (U = 1 eV on Cr)", "starting_structure": "a calculated one from the Open Quantum Materials Database"}, "ground_state": {"method": "r²SCAN+U", "program": "dft", "energy_above_hull_meV_per_atom": 40, "magnetic_order": "antiferromagnetic", "kind_of_order_is_decided_in_this_method": false}, "notes_on_the_results": {"notes": ["An oxide or a halide without a gap is often a false metal, whose couplings can be far from the real crystal's.", "In this calculation it is a metal.", "All of one atom's couplings add up to: Cr +16.3 meV. In such a sum each counts as positive where it favours this order. The model fades them out between 12 and 24 Å, and each sum is of the faded ones, though the chief couplings are given whole. In the model, parallel spins lie 1.5 meV per spin above this order, with the structure held.", "In the model this order is stable against every small turn, so no spiral, canting or other order lies lower.", "Couplings that oppose this order cancel 31% of those that favour it. The Monte Carlo's figure is sensitive to errors in that share.", "The magnons are from linear spin-wave theory without anisotropy. The higher magnons would be broadened by the electrons' spin flips.", "The response is on a k-mesh of 507 points, with a smearing of 0.1 eV. The DFT code warned that this smearing is too wide for a gap on that mesh, so the couplings may be far from those at 0 K.", "A metal's distant couplings converge slowly. In our test on 142 metals of up to 16 atoms, by the force theorem, a k-mesh 1.5 times as fine, with the couplings faded out by 36 Å, changed the mean-field temperature by a median 1%. It changed those stiffnesses and magnon speeds that we would give as values by a median 3%, and one in ten by over 14%, and it reversed the order's stability against small turns in 9 of the metals.", "The remaining notes are on the crystal's structure and ground state.", "Another structure of this formula, one from our own calculations in space group R-3c, lies 37 meV per atom below the crystal.", "The magnetic order is undecided, since the lowest states are too close to rank with confidence.", "The crystal comes out as a metal with its U, which suits insulators: a U favours moments, and an order of charges or orbitals that would open a gap can be missed."]}, "run_times": {"this_property": ["r²SCAN single point (22 atoms, 50 k-points, spin-polarised, light settings): 23 s on 4 vCPUs (AMD EPYC).", "r²SCAN single point with exchange couplings (22 atoms, 507 k-points, spin-polarised): 16 min on 16 vCPUs (Intel Xeon).", "UppASD, classical Heisenberg Monte Carlo temperature scan with the model's ground state and spin waves (4 spins and 1,522 couplings per cell, supercells of some thousands of spins): 3.5 min on 2 vCPUs (AMD EPYC).", "Together these used 4.3 vCPU-hours."]}}